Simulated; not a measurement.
{"formula": "Na2Ca3BiO6", "space_group": "C2/m", "property": "band gap", "method": {"name": "HSE06, without phonons or spin–orbit coupling, but for the values that name the coupling", "program": "dft", "known_error": "We have no test on such magnets, and in our tests on 44 magnetic insulators of 3d metals HSE06 missed the measured gap by 0.7 eV on average."}, "notes": ["Whether the gap is direct is judged in the zone of the magnetic cell, which is twice as large as the crystal's primitive cell and folds its bands.", "That is with the moments along c, and is only an estimate, since a magnet's band edges may be other states in the two methods.", "The remaining notes are on the crystal's structure and ground state.", "r²SCAN can choose the wrong magnetic order, or give one to a crystal that really has none."], "caution": "The crystal's structure or ground state is in some doubt; see the notes after the results.", "structure": {"cell": {"a": 5.891, "b": 10.172, "c": 5.788, "beta": 109.79}, "sites": [["Na", "4g", 0, 0.1659, 0], ["Ca", "2c", 0, 0, 0.5], ["Ca", "4h", 0, 0.3283, 0.5], ["Bi", "2b", 0, 0.5, 0], ["O", "4i", 0.2735, 0, 0.2524], ["O", "8j", 0.2425, 0.343, 0.2563]], "relaxed_in": "r²SCAN", "starting_structure": "a calculated one from the Alexandria database"}, "values": {"band_gap_eV": 1.1, "gap_type": "indirect", "least_direct_gap_eV": 1.18, "band_gap_with_spin_orbit_eV": 1.1, "sizes_of_the_largest_moments_within_atomic_spheres_μB": {"O": 0.15, "Bi": 0.12}}, "ground_state": {"method": "r²SCAN", "program": "dft", "energy_above_hull_meV_per_atom": 51, "band_gap_eV": 0.43, "band_gap_with_spin_orbit_eV": 0.42, "magnetic_order": "antiferromagnetic"}, "notes_on_the_results": {"notes": ["Spin–orbit coupling doesn't change the gap in r²SCAN on this structure, and so is taken not to change HSE06's.", "The coupling changes the ground state's gap by at most a third, and on average narrows its direct gaps by under a third of the least one, so the bands are taken not to be inverted by it.", "The remaining notes are on the crystal's structure and ground state.", "Each spin is spread over several atoms or lies between them. The spin density's absolute value adds up to 1.02 μB per formula unit, and the moments within atomic spheres, without their signs, to 0.80. The state that counts as parallel spins has a net moment of 0.95 μB per formula unit.", "By the formula's charges, its Bi has a partly filled s shell, so in the real crystal those ions may split into two valences, and have no moments. In our tests the lowest forms of BaBiO₃, SrBiO₃ and BiO₂ had two Bi sites and no moments."]}, "run_times": {"this_property": ["HSE06 single point with band energies (24 atoms, 24 k-points, bands at 5 k-points, spin-polarised): 3.3 min on 16 vCPUs (Intel Xeon)."]}}